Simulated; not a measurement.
{"subject": "Segregation of Cu in place of Al to the Σ9 (221)[1-10] symmetric tilt boundary of RuAl (CsCl type)", "series": ["Guests in place of Al at the Σ9 (221)[1-10] symmetric tilt boundary of RuAl (CsCl type), in which the guest changes", "Cu in place of Al at the grain boundaries of RuAl (CsCl type), in which the boundary changes"], "method": "Plane-wave PAW r²SCAN, at a cutoff of 450 eV, with no spin–orbit coupling, zero-point energy or entropy. The periodic cell has 144 sites and one guest for every 0.80 nm² of the boundary, 8.9 Å from its images. Its size is fixed, and its second boundary, whose atoms are held, is 12.2 Å away. The learned potential PET-MAD proposed forms at the boundary from 36 starts. r²SCAN relaxed 4 of those forms, mostly the likeliest to be lowest. The perfect crystal, in a cell of 128 sites, was searched likewise. Throughout, the perfect crystal included, the guest replaces one Al atom. It may prefer another sort of site, which isn't compared here. A guest beside a vacancy wasn't tried, and a large one may lie lower there. Relaxations ran to 0.015 eV/Å, looser than the program's default, on 5 k-points with a Gaussian smearing of 0.25 eV. Each energy is a single point on 30 k-points, at a smearing of 0.15 eV, with a search for lower electronic states, extrapolated to no smearing. In those the program solves a few k-points and interpolates to the rest, which isn't its default, and the search's trials take a coarser mesh. The other cells' meshes are about as dense. The other methods are such single points on r²SCAN's lowest structures, scaled to their own volume of RuAl: PBEsol (360 eV, lengths × 0.9975) and RPBE (360 eV, lengths × 1.0131). Neighbours are an element's atoms up to 1.25 times as far as its nearest. A segregation energy is a form's energy less that of the guest's lowest form in the perfect crystal, so a negative one means that the boundary binds it. Whether the guest would dissolve or precipitate isn't tested.", "known_errors": "In our tests on 6 cases in conducting compounds, twice the area moved the lowest segregation energy by 0.03 eV on average (3% of the mean size, and at most 0.05 eV), and the change in the work of separation by 0.02 eV on average (2% of the mean size, and at most 0.03 eV). Harder searches on other potentials found a form over 0.05 eV lower, in the bulk or at the boundary, in 1 of 20 random cases, and on the faces in 1 of 20. The wider cells were of NiAl, RuAl and TiN, the searches were in those, ZrN and TaN, and neither had a silicide or an antisite.", "lab_check": "Too few measurements could be compared to pass or fail our segregation energies in conducting compounds. Against the only one, a loosely measured free energy in NiAl, r²SCAN bound the guest too strongly, by 438% of the measured size.", "clean_boundary": {"method": "r²SCAN", "crystal": "CsCl type", "sigma": 9, "disorientation_deg": 38.94, "energy_J_m2": 1.582, "excess_volume_A": 0.28, "work_of_separation_J_m2": 3.98, "roomiest_hole_radius_A": 2.03, "roomiest_hole_radius_in_the_bulk_A": 1.67, "repeat_in_coincidence_cells": 1, "found_by": "A search of 1,009 trials on interatomic potentials, ranked by the learned PET-MAD, varied the grains' slide, the boundary's number of atoms and its repeat, at the crystal's composition. r²SCAN relaxed the lowest candidates, and this is the lowest of those that ended soundly, or the simplest that ties with it. Another form lies within 3% of its energy."}, "in_the_perfect_crystal": [{"form": "in place of Al", "r²SCAN": {"site_without_the_guest": {"neighbours": "8 Ru at a mean 2.58 Å and 6 Al at a mean 2.98 Å", "Voronoi_volume_A3": 13.3}, "guest_to_neighbours_A": {"Ru": [2.56, 2.56, 2.56, 2.56, 2.56, 2.56, 2.56, 2.56], "Al": [2.99, 2.99, 2.99, 2.99, 2.99, 2.99]}, "guest_Voronoi_volume_A3": 13.0, "largest_move_of_the_host_A": 0.02, "guest_Bader_charge_e": 0.07, "guest_Hirshfeld_moment_muB": 0.0}, "PBEsol": {"guest_Hirshfeld_moment_muB": 0.0}, "RPBE": {"guest_Hirshfeld_moment_muB": 0.0}}], "at_the_boundary": [{"form": "in place of Al, 1.7 Å from the plane", "such_places_per_nm2": 7.49, "r²SCAN": {"site_without_the_guest": {"neighbours": "7 Ru at a mean 2.60 Å and 7 Al at a mean 3.00 Å", "Voronoi_volume_A3": 14.1}, "guest_to_neighbours_A": {"Ru": [2.53, 2.61, 2.61, 2.63, 2.63, 2.64, 2.69], "Al": [2.62, 2.62, 2.9, 3.11, 3.11, 3.18, 3.24]}, "guest_Voronoi_volume_A3": 14.0, "largest_move_of_the_host_A": 0.06, "guest_Bader_charge_e": -0.03, "guest_Hirshfeld_moment_muB": 0.0, "segregation_energy_eV": -0.37}, "PBEsol": {"guest_Hirshfeld_moment_muB": 0.0}, "RPBE": {"guest_Hirshfeld_moment_muB": 0.0}}, {"form": "in place of Al, on the plane (the roomiest site)", "such_places_per_nm2": 3.75, "r²SCAN": {"site_without_the_guest": {"neighbours": "10 Ru at a mean 2.82 Å and 7 Al at a mean 3.35 Å", "Voronoi_volume_A3": 16.3}, "guest_to_neighbours_A": {"Ru": [2.58, 2.58, 2.7, 2.7, 2.72, 2.73, 2.93, 3.01, 3.12, 3.18], "Al": [3.01, 3.15, 3.19, 3.49, 3.49, 3.56, 3.56]}, "guest_Voronoi_volume_A3": 16.1, "largest_move_of_the_host_A": 0.05, "guest_Bader_charge_e": 0.12, "guest_Hirshfeld_moment_muB": 0.0, "segregation_energy_eV": -0.28}}, {"form": "in place of Al, 2.6 Å from the plane", "such_places_per_nm2": 7.49, "r²SCAN": {"site_without_the_guest": {"neighbours": "8 Ru at a mean 2.57 Å and 6 Al at a mean 3.13 Å", "Voronoi_volume_A3": 13.3}, "guest_to_neighbours_A": {"Ru": [2.45, 2.51, 2.51, 2.53, 2.55, 2.57, 2.57, 2.72], "Al": [2.83, 2.98, 2.98, 3.06, 3.51, 3.52]}, "guest_Voronoi_volume_A3": 13.2, "largest_move_of_the_host_A": 0.06, "guest_Bader_charge_e": 0.03, "guest_Hirshfeld_moment_muB": 0.0, "segregation_energy_eV": -0.13}}, {"form": "in place of Al, on the plane (the tightest site)", "such_places_per_nm2": 3.75, "r²SCAN": {"site_without_the_guest": {"neighbours": "6 Ru at a mean 2.48 Å and 5 Al at a mean 2.78 Å", "Voronoi_volume_A3": 12.7}, "guest_to_neighbours_A": {"Ru": [2.37, 2.37, 2.45, 2.45, 2.63, 2.63], "Al": [2.69, 2.69, 2.69, 2.69, 2.99]}, "guest_Voronoi_volume_A3": 12.6, "largest_move_of_the_host_A": 0.07, "guest_Bader_charge_e": -0.28, "guest_Hirshfeld_moment_muB": 0.0, "segregation_energy_eV": -0.12}}], "lowest_form": {"segregation_energy_eV": {"r²SCAN": -0.37, "PBEsol": -0.36, "RPBE": -0.39}, "agreement": "The methods agree on the sign. In r²SCAN, PBEsol and RPBE the boundary binds the guest. They span 0.03 eV, or 8% of the largest."}, "cohesion": {"method": "The cell is parted at the weakest cut that was found for the clean boundary (others may be as weak) by 13 Å of vacuum, with a dipole correction, and relaxed. The change in the work of separation is the guest's energy on the faces less that in its lowest form at the boundary (Rice and Wang's measure), so a positive one strengthens it and a negative one embrittles it. This is ideal brittle parting, with no plasticity, and it matters only as far as the guest gathers there. r²SCAN relaxed 4 of the potential's forms on the faces.", "lab_check": "Too few measurements could be compared to pass or fail our changes to cohesion in conducting compounds. r²SCAN had the right sign for 0 of 2 guests that mechanical tests find to strengthen NiAl's boundaries, or for 2 of 2 with the guest left where the cut finds it. No other compound was checked.", "doubts": ["Some of these results are doubtful; see the notes after them."], "with_the_guest_in_its_lowest_form_on_or_just_under_either_face": {"form": "in place of Al, in the outermost plane of a face that ends in Al and Ru", "r²SCAN": {"site_without_the_guest": {"neighbours": "4 Ru at a mean 2.50 Å and 3 Al at a mean 2.88 Å"}, "guest_to_neighbours_A": {"Ru": [2.47, 2.56, 2.56, 2.57], "Al": [2.88, 2.95, 2.95]}, "largest_move_of_the_host_A": 0.08, "guest_Bader_charge_e": -0.01, "guest_Hirshfeld_moment_muB": 0.07, "change_in_work_function_eV": -0.01, "segregation_energy_eV": -0.63}, "PBEsol": {"guest_Hirshfeld_moment_muB": 0.0}, "RPBE": {"guest_Hirshfeld_moment_muB": 0.0}, "change_in_work_of_separation_eV_per_guest": {"r²SCAN": -0.26, "PBEsol": -0.16, "RPBE": -0.36}, "at_this_coverage": {"r²SCAN": {"J_m2": -0.05, "percent_of_the_clean_work": -1.3}}, "agreement": "The methods agree on the sign. In r²SCAN, PBEsol and RPBE it lowers the work of separation of the boundary. They span 0.20 eV, or 56% of the largest."}, "with_the_guest_left_where_that_cut_finds_it": {"form": "in place of Al, 0.3 Å beneath the outermost plane of a face that ends in Al and Ru", "r²SCAN": {"site_without_the_guest": {"neighbours": "6 Ru at a mean 2.54 Å and 3 Al at a mean 2.95 Å"}, "guest_to_neighbours_A": {"Ru": [2.5, 2.5, 2.53, 2.53, 2.55, 2.56], "Al": [2.69, 3.11, 3.11]}, "largest_move_of_the_host_A": 0.09, "guest_Bader_charge_e": -0.06, "guest_Hirshfeld_moment_muB": 0.11, "change_in_work_function_eV": -0.02, "segregation_energy_eV": -0.46}, "PBEsol": {"guest_Hirshfeld_moment_muB": 0.04}, "RPBE": {"guest_Hirshfeld_moment_muB": 0.06}, "change_in_work_of_separation_eV_per_guest": {"r²SCAN": -0.1, "PBEsol": -0.06, "RPBE": -0.13}, "at_this_coverage": {"r²SCAN": {"J_m2": -0.02, "percent_of_the_clean_work": -0.5}}, "agreement": "The methods agree on the sign. In r²SCAN, PBEsol and RPBE it lowers the work of this parting, which isn't the easiest. They span 0.07 eV, or 54% of the largest."}, "notes_on_the_results": {"doubts": ["In r²SCAN, PBEsol and RPBE, on the faces, the cell without the guest is magnetic, and the guest can change its moments.", "So its faces are metastable, and the value of a guest that disturbs them is unsure by up to about 0.4 eV."]}}, "structure": {"about": "The lowest form at the boundary, relaxed in r²SCAN, in Å, from the guest outwards. The boundary is normal to z.", "cell": [[6.328, 6.328, 0.0], [-6.328, 6.328, 0.0], [0.0, 0.0, 24.43]], "atoms": "Cu 0.00 0.00 0.00; Ru 0.00 -2.12 -1.38; Ru 2.09 1.40 -0.70; Ru -2.09 1.40 -0.70; Al 2.07 0.60 1.49; Al -2.07 0.60 1.49; Ru -2.09 -1.57 0.24; Ru 2.09 -1.57 0.24; Ru 0.00 2.15 1.52; Ru 0.00 0.66 -2.60; Al 0.00 2.68 -1.12; Al 2.11 -0.71 -2.17; Al -2.11 -0.71 -2.17; Al 0.00 0.05 3.18; Al 0.00 -2.83 1.58; Ru 2.11 -1.55 2.77; Ru -2.11 -1.55 2.77; Al 4.21 0.05 -0.15; Al -4.21 0.05 -0.15; Al 0.00 -1.46 -4.03; Al 2.11 2.11 -3.14; Al -2.11 2.11 -3.14; Al 2.11 -3.65 -1.13; Al -2.11 -3.65 -1.13; Al 2.12 3.52 1.54; Al -2.12 3.52 1.54; Ru 2.11 1.42 3.69; Ru -2.11 1.41 3.69; Ru 0.00 4.77 0.25; Ru -2.12 4.18 -1.40; Ru 2.12 4.18 -1.40; Ru 0.00 -2.12 4.46; Ru 4.21 2.10 1.51; Ru -4.21 2.10 1.51; Ru 0.00 -4.91 -0.68; Al 0.00 2.70 4.16; Ru 0.00 3.49 -3.56; Ru 4.22 0.67 -2.64; Ru -4.22 0.67 -2.64; Ru 2.11 -2.84 -3.57; Ru -2.11 -2.84 -3.57; Ru 2.10 -0.02 -4.59; Ru -2.11 -0.02 -4.59; Al 0.00 -4.21 -3.13; Al 4.21 0.05 3.17; Al -4.21 0.05 3.17; Al 0.00 1.42 -5.12; Ru 0.00 4.78 2.78; Al 2.11 -0.69 5.19; Al -2.11 -0.69 5.19; Ru 0.00 0.68 5.68; Al 2.11 -3.62 4.16; Al -2.11 -3.62 4.16; Al 0.00 -5.73 1.51; Al 4.22 -1.47 -4.03; Al -4.22 -1.47 -4.03; Al 0.00 5.63 -2.16; Ru 0.00 -4.90 3.70; Ru 2.11 4.21 4.45; Ru -2.11 4.21 4.45; Ru 0.00 -0.71 -6.53; Ru 2.11 2.80 -5.60; Ru -2.11 2.80 -5.60; Ru 0.00 -3.53 -5.60; Al 2.11 -2.15 -6.05; Al -2.11 -2.15 -6.05; Al 4.22 1.43 -5.14; Al -4.22 1.43 -5.14; Al 2.11 2.13 6.15; Al -2.11 2.13 6.15; Ru 4.22 0.69 5.67; Ru -4.22 0.69 5.67; Al 0.00 -1.45 7.07; Al 0.00 4.17 -6.05; Al 2.11 0.67 -7.02; Al -2.11 0.67 -7.02; Al 0.00 -4.20 6.16; Ru 0.00 3.51 6.60; Ru 2.11 -2.82 6.60; Ru -2.11 -2.82 6.60; Al 0.00 5.64 5.19; Ru 0.00 6.31 -4.58; Ru 4.22 -0.71 -6.53; Ru -4.22 -0.71 -6.53; Ru 2.11 -0.01 7.62; Ru -2.11 -0.01 7.62; Ru 0.00 2.10 -7.75; Al 0.00 1.44 8.17; Al 4.22 -1.45 7.06; Al -4.22 -1.45 7.06; Al 0.00 -2.72 -8.04; Ru 2.11 -1.44 -8.51; Ru -2.11 -1.44 -8.51; Al 0.00 -5.66 -7.01; Al 0.00 -0.07 -9.03; Al -2.11 3.61 -8.04; Al 2.11 3.61 -8.04; Ru 4.22 2.10 -7.76; Ru -4.22 2.10 -7.76; Al 4.22 1.44 8.17; Al -4.22 1.44 8.17; Ru 2.11 2.81 8.63; Ru -2.11 2.81 8.63; Ru 0.00 -3.52 8.64; Al 2.11 -2.15 9.08; Al -2.11 -2.15 9.08; Ru 0.00 -0.70 9.56; Ru 2.11 1.53 -9.43; Ru -2.11 1.53 -9.43; Ru 0.00 4.89 -8.51; Ru 0.00 6.32 7.62; Al 4.22 -0.07 -9.03; Al -4.22 -0.07 -9.03; Al 0.00 4.18 9.08; Al 2.11 0.67 10.05; Al -2.11 0.67 10.05; Ru 4.22 -0.70 9.56; Ru -4.22 -0.70 9.56; Ru 0.00 -4.80 -9.43; Ru 0.00 -2.13 -10.70; Al 2.11 -0.62 -10.70; Al -2.11 -0.62 -10.70; Ru 0.00 2.10 10.79; Al 0.00 2.80 -10.70; Al 0.00 -2.72 11.08; Al 2.11 -3.53 -10.70; Al -2.11 -3.53 -10.70; Al 0.00 -5.66 10.05; Ru 2.11 4.20 -10.70; Ru -2.11 4.20 -10.70; Ru 4.22 2.10 10.79; Ru -4.22 2.10 10.79; Ru 2.11 -1.44 11.54; Ru -2.11 -1.44 11.54; Al 2.11 3.61 11.08; Al -2.11 3.61 11.08; Al 0.00 -0.07 12.06; Al 0.00 5.71 -10.70; Ru 2.11 1.53 -11.96; Ru -2.11 1.53 -11.96; Ru 0.00 4.89 11.54; Al 4.22 -0.07 12.06; Al -4.22 -0.07 12.06; Ru 0.00 -4.80 -11.96"}, "run_times": ["relaxations with the learned potential PET-MAD, which propose the guest's sites, 3 runs (128 to 144 atoms): 74 to 181 s each on 16 vCPUs (AMD EPYC).", "r²SCAN relaxation, 8 runs (128 to 144 atoms): 93 to 535 s each on 8 vCPUs (AMD EPYC, Intel Xeon).", "r²SCAN single point, with a search for lower electronic states, in the DFT code, 5 runs (128 to 144 atoms): 162 to 931 s each on 16 vCPUs (AMD EPYC, Intel Xeon).", "r²SCAN single point, with a search for lower electronic states, in the DFT code, 3 runs (128 to 144 atoms): 31 to 94 s each on one H200.", "PBEsol stresses of the perfect crystal, for its lattice, in the DFT code (2 atoms): 5 s on 16 vCPUs (AMD EPYC).", "PBEsol single point, with a search for lower electronic states, in the DFT code, 3 runs (128 to 144 atoms): 17 to 43 s each on one H200.", "RPBE stresses of the perfect crystal, for its lattice, in the DFT code (2 atoms): 5 s on 16 vCPUs (AMD EPYC).", "RPBE single point, with a search for lower electronic states, in the DFT code, 2 runs (128 to 144 atoms): 23 to 45 s each on one H200.", "RPBE single point, with a search for lower electronic states, in the DFT code, 3 runs (128 to 144 atoms): 21 to 53 s each on one H100.", "PBEsol single point, with a search for lower electronic states, in the DFT code, 2 runs (144 atoms): 222 to 277 s each on 16 vCPUs (AMD EPYC).", "RPBE single point, with a search for lower electronic states, in the DFT code, 2 runs (144 atoms): 304 to 305 s each on 16 vCPUs (AMD EPYC, Intel Xeon).", "r²SCAN relaxation, 4 runs (144 atoms): 408 to 748 s each on 16 vCPUs (AMD EPYC).", "r²SCAN relaxation, 2 runs (144 atoms): 22 s each on one H100.", "r²SCAN single point, with a search for lower electronic states, in the DFT code, 2 runs (144 atoms): 102 to 135 s each on one H100.", "PBEsol single point, with a search for lower electronic states, in the DFT code, 2 runs (144 atoms): 50 to 63 s each on one H100."]}